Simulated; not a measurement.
{"capacitor": "A film of wurtzite Al₀.₆₇Sc₀.₃₃N (0001), 8 cation planes thick, at the polar bulk's lattice, between Ti-ended TiN(111) electrodes, with 1 N removed and 1 O added for each outermost cation at the top face", "model": "It's a periodic stack at 0 K, which starts as one domain with abrupt, coherent interfaces, though the search may move their outermost anions. One slab of the electrode joins the film's top to the next image's bottom, which shorts the capacitor. The cell's area is 27.6 Å², each plane has 3 of the film's cations, and the electrodes are strained onto it. The alloy is one ordered arrangement, with the same composition in every layer, and its rarer cations in zigzag chains of neighbours across the film, so its gap can differ from a random alloy's. Unless a change is named, the film starts stoichiometric, in whole bilayers. Polarisation is counted from the flat, layered form's, so it points to the metal-polar face.", "method": "Plane-wave PAW DFT in VASP 6.6.1 at 520 eV, with 6 irreducible k-points, Gaussian smearing of 0.15 eV and no spin. For each face the learned potential PET-MAD proposed structures, from a basin-hopping search of the registry and the outermost atoms' places, at one orientation of the electrode. Where it found several low ones, they were ranked by three DFT steps each, in a film of 6 cation planes whose middle was held as in the bulk. The whole stack's atoms and its third cell vector were then relaxed in r²SCAN+rVV10, with PET-MAD proposing the steps. Every other method is a single point on that structure. A barrier is the distance from the Fermi level to the film's band edge, extrapolated to its outermost cations along the straight line of the electrostatic potential at its middle's atoms, whose slope is the field. In a polar (001) fluorite that line is fitted with a tail from each face, which falls to 31% a plane, so its field is the one that the middle would have without the faces' distortions. r²SCAN+rVV10's edges are those of a crystal that repeats the film's middle, on a Γ-centred mesh and without spin–orbit coupling. Each other method's edges are those, moved by its difference from r²SCAN+rVV10 in the bulk. r²SCAN+rVV10, PBEsol, LDA and RPBE, whose gaps are too small, are each self-consistent in the whole stack, as is TASK, whose gap is wider. The values with HSE06's edges keep r²SCAN+rVV10's potential and Fermi level in the stack. The polarisation is the Berry phase of the crystal that repeats the middle, and the displacement field adds the electrons' response to the film's field, by PBEsol's optical permittivity. A layer's offset is null where it lacks a fifth or more of the bulk's anions. A contact is a pair within 1.2 times the sum of its covalent radii, and isn't a bond where anions lie between two metals.", "known_errors": "These ideal interfaces miss our marks against measured ones, which are rough, oxidised and full of defects. Our 52 barriers with HSE06's edges are a mean of 0.6 eV (28%) off, counting three that we couldn't calculate as wholly wrong, and their changes between electrodes 0.47 eV (94%), with 71% of signs right. In GaN the Fermi level always came out too near the valence band, by up to 1.2 eV. In our own tests, HSE06 in the whole stack differed from its edges alone by a mean of 0.15 eV, and by up to 0.7 (25%). An electrode twice as thick moved two stacks' barriers by up to 0.07 eV (3%), and Quantum ESPRESSO matched VASP's PBEsol barriers to a mean of 0.01 eV (under 1%). The barriers' changes on switching also miss our mark. Eight are a mean of 0.7 eV (130%) from measured ones, which is worse than guessing no change. SrRuO₃'s screening length on BaTiO₃ is 2.1 and 3.4 times two measured ones. An electrode twice as thick moved two stacks' changes by 0.05 eV (14 and 10%). The four built-in voltages that we checked against measurements were a mean of 1.3 V (about 190%) off, and two had the wrong sign. These energies have no measured values to be checked against. Faces of nearly the same energy can have very different barriers, and the search can miss a lower one. Between HfO₂, Hf₀.₅Zr₀.₅O₂ and ZrO₂ on one electrode, beyond the usual shift between those films, 30% of the barriers differed by over 0.25 eV (14% of their mean), and the worst by 2.5 eV, which can reverse the change on switching. So such a difference may come from the face that was found, and not from the film or electrode.", "doubts": ["The electrode is strained by up to 5.6%.", "Some of these results are doubtful; see the notes after them."], "the_film's_bulk": {"lattice": "stress-free", "atoms_in_its_cell": 12, "that_cell's_r²SCAN+rVV10_edges_A": [5.636, 5.657, 4.96], "angles_deg": [90.0, 90.0, 119.9], "gaps_eV": {"r²SCAN+rVV10": 3.28, "PBEsol": 2.8, "LDA": 2.75, "RPBE": 2.94, "TASK": 3.93, "HSE06": 4.2}, "the_polar_phase's_r²SCAN+rVV10_polarisation_across_the_film_uC_per_cm2": 106.3, "its_PBEsol_optical_permittivity": 5.7}, "the_electrodes": {"crystal": "rock-salt TiN", "face": "Ti-ended TiN(111)", "r²SCAN+rVV10_bulk_a_b_c_A": [4.222, 4.222, 4.222], "principal_strains_to_fit_the_film_percent": [-5.1, -5.6], "atomic_planes": 7, "atoms_in_its_first_plane": {"Ti": 4}}, "on_switching": {"about": "Each polarity has its own lowest interfaces, so these include any change in their bonding or registry, which a real electrode may not follow. The effective screening length is ε₀ times the barrier's change over the displacement field's, and is negative where that bonding outweighs the imperfect screening.", "the_bottom_electrode": {"electron_barrier_with_the_polarisation_pointing_away_less_towards_it_eV": {"r²SCAN+rVV10": -1.31, "PBEsol": -1.16, "LDA": -1.12, "RPBE": -1.21, "TASK": -1.44, "the_methods_agree_in_sign": "yes", "PBEsol_on_a_finer_k-mesh": -1.18}, "r²SCAN+rVV10_effective_screening_length_A": -0.054}, "the_top_electrode": {"electron_barrier_with_the_polarisation_pointing_away_less_towards_it_eV": {"r²SCAN+rVV10": 1.03, "PBEsol": 0.9, "LDA": 0.88, "RPBE": 0.92, "TASK": 1.17, "the_methods_agree_in_sign": "yes", "PBEsol_on_a_finer_k-mesh": 0.89}, "r²SCAN+rVV10_effective_screening_length_A": 0.043}, "built-in_voltage_as_the_top's_electron_barrier_less_the_bottom's_interpolated_to_no_displacement_field_V": {"the_methods_agree_in_sign": "yes"}, "mean_of_the_two_electron_barriers_upwards_less_downwards_eV": {"r²SCAN+rVV10": -1.17, "PBEsol": -1.03, "LDA": -1.0, "RPBE": -1.07, "TASK": -1.3, "the_methods_agree_in_sign": "yes"}, "energy_polarised_upwards_less_downwards_J_per_m2": {"r²SCAN+rVV10": -0.98, "PBEsol": -1.1, "LDA": -1.13, "RPBE": -1.04, "the_methods_agree_in_sign": "yes", "PBEsol_on_a_finer_k-mesh": -1.11}, "r²SCAN+rVV10_voltage_on_the_top_electrode_that_would_make_both_equally_stable_to_first_order_V": 0.46}, "what_the_change_does": {"about": "These are against the same capacitor with no change. The changed face was searched afresh, so they include any change in its reconstruction or registry, which can outweigh a small change's own effect. The N goes to N₂ and the O comes from O₂ at 0 K, with no zero-point energy or correction of the molecule's binding.", "without_the_change": "It stays polar, with 106% of the bulk's polarisation across its middle.", "polarised_upwards": {"outcome": "It stays polar, with 97% of the bulk's polarisation across its middle.", "shift_of_the_top's_electron_barrier_eV": {"r²SCAN+rVV10": -1.73, "PBEsol": -1.57, "LDA": -1.54, "RPBE": -1.6, "TASK": -1.89, "the_methods_agree_in_sign": "yes"}, "energy_of_the_change_eV_for_each_atom_replaced": {"r²SCAN+rVV10": -2.46, "PBEsol": -2.43, "LDA": -2.53, "RPBE": -2.45, "the_methods_agree_in_sign": "yes", "PBEsol_on_a_finer_k-mesh": -2.43}}, "polarised_downwards": {"outcome": "It stays polar, with 104% of the bulk's polarisation across its middle.", "shift_of_the_top's_electron_barrier_eV": {"r²SCAN+rVV10": 0.34, "PBEsol": 0.27, "LDA": 0.26, "RPBE": 0.3, "TASK": 0.4, "the_methods_agree_in_sign": "yes"}, "energy_of_the_change_eV_for_each_atom_replaced": {"r²SCAN+rVV10": -1.89, "PBEsol": -1.8, "LDA": -1.88, "RPBE": -1.85, "the_methods_agree_in_sign": "yes", "PBEsol_on_a_finer_k-mesh": -1.8}}}, "polarised_upwards": {"outcome": "It stays polar, with 97% of the bulk's polarisation across its middle.", "between_the_outermost_cation_planes_A": 17.62, "barriers_at_the_bottom_and_top_eV": {"HSE06's edges on r²SCAN+rVV10's line-up": {"for_electrons": [0.8, 0.39], "for_holes": [3.23, 3.65]}, "r²SCAN+rVV10": {"for_electrons": [0.46, 0.05], "for_holes": [2.66, 3.07]}, "PBEsol": {"for_electrons": [0.33, -0.06], "for_holes": [2.3, 2.69]}, "LDA": {"for_electrons": [0.31, -0.09], "for_holes": [2.27, 2.67]}, "RPBE": {"for_electrons": [0.39, 0.02], "for_holes": [2.38, 2.75]}, "TASK": {"for_electrons": [0.68, 0.22], "for_holes": [3.08, 3.54]}, "PBEsol_on_a_finer_k-mesh": {"for_electrons": [0.31, -0.05], "for_holes": [2.32, 2.68]}}, "r²SCAN+rVV10_in_the_middle": {"upward_polarisation_of_its_structure_at_no_field_uC_per_cm2": 102.7, "upward_displacement_field_uC_per_cm2": 101.5, "strain_across_the_film_percent": -0.3}, "r²SCAN+rVV10_cation_planes_from_the_bottom": {"height_A": [0.0, 2.45, 4.91, 7.39, 9.87, 12.33, 14.79, 17.62], "cations'_offset_above_their_layer's_anions_A": [0.59, 0.48, 0.48, 0.49, 0.49, 0.48, 0.48, null], "that_offset_in_the_bulk_A": [0.5, 0.5, 0.5, 0.5, 0.5, 0.5, 0.5, 0.5], "states_at_the_Fermi_level_per_eV_and_cation": [0.052, 0.0088, 0.0011, 0.00025, 0.00019, 0.0017, 0.0042, 0.1], "cations'_mean_Bader_charge_e": [2.14, 2.23, 2.23, 2.23, 2.23, 2.23, 2.25, 1.08]}, "r²SCAN+rVV10_interfaces": {"bottom": {"outermost_cations_to_the_electrode's_first_plane_A": 2.45, "that_plane's_buckling_A": 0.08, "outermost_non-metals'_heights_beyond_those_cations_A": {"N": [0.14, 0.81, 0.83]}, "contacts_from_the_film_to_the_electrode": [{"pair": "N–Ti", "per_nm2": 25.3, "shortest_and_mean_A": [2.26, 2.32]}, {"pair": "Al–Ti", "per_nm2": 14.5, "shortest_and_mean_A": [2.62, 2.86]}, {"pair": "Sc–Ti", "per_nm2": 14.5, "shortest_and_mean_A": [2.68, 3.17]}], "Bader_charge_of_the_electrode's_nearer_half_e_per_nm2": 5.61, "outermost_non-metals'_mean_Bader_charges_e": {"N": -2.19}, "search": "Of 192 structures relaxed on PET-MAD, no other was distinct and low enough to try in DFT."}, "top": {"outermost_cations_to_the_electrode's_first_plane_A": 2.45, "that_plane's_buckling_A": 0.13, "outermost_non-metals'_heights_beyond_those_cations_A": {"O": [-1.0, -0.98, -0.83]}, "contacts_from_the_film_to_the_electrode": [{"pair": "Al–Ti", "per_nm2": 21.7, "shortest_and_mean_A": [2.67, 2.89]}, {"pair": "Sc–Ti", "per_nm2": 14.5, "shortest_and_mean_A": [2.79, 3.35]}], "Bader_charge_of_the_electrode's_nearer_half_e_per_nm2": 1.2, "outermost_non-metals'_mean_Bader_charges_e": {"O": -1.66}, "search": "Of 192 structures relaxed on PET-MAD, no other was distinct and low enough to try in DFT."}}, "r²SCAN+rVV10_structure": {"formula": "N33Sc8Al16O3Ti16", "cell_A": [[5.636, 0.0, 0.0], [-2.818, 4.905, 0.0], [-0.771, 1.973, 29.973]], "atoms_x_y_z_A": "Ti 1.78 3.20 -4.90; Ti 0.38 0.75 -4.88; Ti -1.03 3.22 -4.88; Ti 3.19 0.74 -4.88; N 4.59 1.57 -3.67; N 3.19 4.05 -3.65; N 0.36 4.01 -3.64; N 1.80 1.57 -3.63; Ti 1.77 4.85 -2.48; Ti 3.21 2.45 -2.47; Ti 0.37 2.36 -2.47; Ti -1.02 4.84 -2.39; N 1.76 3.07 -0.83; N 4.58 1.73 -0.81; N -0.81 4.85 -0.14; Al 0.01 3.18 -0.01; Al 2.83 1.62 -0.01; Sc 2.76 4.86 0.01; N 0.18 3.01 1.85; N 3.00 1.80 1.85; N 2.71 4.86 2.20; Sc -0.80 4.86 2.29; Al -0.89 1.65 2.52; Al 1.93 3.16 2.52; N -0.98 1.76 4.39; N 1.84 3.06 4.39; N -0.71 4.86 4.52; Sc 2.83 4.86 4.80; Al 0.07 3.19 4.97; Al 2.89 1.62 4.97; N 0.14 3.08 6.85; N 2.96 1.73 6.85; N 2.74 4.86 7.01; Sc -0.82 4.86 7.34; Al -0.89 1.63 7.42; Al 1.93 3.19 7.42; N -0.97 1.74 9.31; N 1.85 3.08 9.31; N -0.74 4.86 9.53; Sc 2.80 4.86 9.81; Al 0.07 3.17 9.90; Al 2.89 1.64 9.90; N 0.15 3.07 11.78; N 2.97 1.74 11.78; N 2.73 4.86 11.99; Sc -0.81 4.86 12.25; Al 1.92 3.18 12.37; Al -0.89 1.64 12.38; N 1.85 3.07 14.25; N -0.97 1.74 14.27; N -0.71 4.85 14.43; Sc 2.82 4.85 14.73; Al 0.07 3.18 14.82; Al 2.88 1.63 14.83; O 2.86 1.78 16.62; O 0.19 3.05 16.64; O 2.72 4.81 16.79; Sc 2.04 0.03 17.45; Al 1.92 3.03 17.64; Al -0.40 1.55 17.78; Ti 1.03 1.90 20.01; Ti 2.43 4.38 20.05; Ti 3.81 1.92 20.07; Ti -0.38 4.34 20.14; N 2.42 2.74 21.26; N 1.02 0.27 21.26; N -0.39 2.70 21.26; N 3.84 0.28 21.27; Ti 2.42 1.10 22.50; Ti 1.02 3.54 22.50; Ti -0.39 1.10 22.50; Ti -1.80 3.55 22.51; N 1.02 1.91 23.79; N -0.39 4.36 23.80; N 3.83 1.91 23.80; N 2.42 4.36 23.80"}}, "polarised_downwards": {"outcome": "It stays polar, with 104% of the bulk's polarisation across its middle.", "between_the_outermost_cation_planes_A": 17.47, "barriers_at_the_bottom_and_top_eV": {"HSE06's edges on r²SCAN+rVV10's line-up": {"for_electrons": [2.11, 1.42], "for_holes": [2.2, 2.9]}, "r²SCAN+rVV10": {"for_electrons": [1.77, 1.08], "for_holes": [1.63, 2.32]}, "PBEsol": {"for_electrons": [1.49, 0.83], "for_holes": [1.43, 2.08]}, "LDA": {"for_electrons": [1.43, 0.8], "for_holes": [1.43, 2.07]}, "RPBE": {"for_electrons": [1.6, 0.95], "for_holes": [1.46, 2.11]}, "TASK": {"for_electrons": [2.12, 1.4], "for_holes": [1.93, 2.65]}, "PBEsol_on_a_finer_k-mesh": {"for_electrons": [1.5, 0.84], "for_holes": [1.42, 2.08]}}, "upward_field_in_the_film_MV_per_cm": {"r²SCAN+rVV10": -4.0, "PBEsol": -3.7, "LDA": -3.6, "RPBE": -3.7, "TASK": -4.1}, "r²SCAN+rVV10_in_the_middle": {"upward_polarisation_of_its_structure_at_no_field_uC_per_cm2": -110.6, "upward_displacement_field_uC_per_cm2": -112.6, "strain_across_the_film_percent": 0.4}, "r²SCAN+rVV10_cation_planes_from_the_bottom": {"height_A": [0.0, 2.51, 4.99, 7.48, 9.97, 12.46, 14.96, 17.47], "cations'_offset_above_their_layer's_anions_A": [-0.55, -0.52, -0.53, -0.53, -0.53, -0.53, -0.54, null], "that_offset_in_the_bulk_A": [-0.5, -0.5, -0.5, -0.5, -0.5, -0.5, -0.5, -0.5], "states_at_the_Fermi_level_per_eV_and_cation": [0.021, 0.0059, 0.0009, 0.00021, 0.00013, 0.00087, 0.0055, 0.082], "cations'_mean_Bader_charge_e": [1.75, 2.22, 2.23, 2.23, 2.23, 2.23, 2.23, 1.74]}, "r²SCAN+rVV10_interfaces": {"bottom": {"outermost_cations_to_the_electrode's_first_plane_A": 2.61, "that_plane's_buckling_A": 0.22, "outermost_non-metals'_heights_beyond_those_cations_A": {"N": [-0.58, -0.57, -0.51]}, "contacts_from_the_film_to_the_electrode": [{"pair": "Sc–Ti", "per_nm2": 25.3, "shortest_and_mean_A": [2.78, 3.68]}, {"pair": "Al–Ti", "per_nm2": 21.7, "shortest_and_mean_A": [3.0, 3.02]}], "Bader_charge_of_the_electrode's_nearer_half_e_per_nm2": -0.07, "outermost_non-metals'_mean_Bader_charges_e": {"N": -2.23}, "search": "PET-MAD relaxed 192 structures, and DFT tried 4. In J/m² over the chosen one they had 0.00, 0.58, 0.59, 0.72 in r²SCAN+rVV10, roughly, and 0.00, 0.15, 0.19, 0.21 on PET-MAD."}, "top": {"outermost_cations_to_the_electrode's_first_plane_A": 2.53, "that_plane's_buckling_A": 0.27, "outermost_non-metals'_heights_beyond_those_cations_A": {"O": [-0.14, 0.34, 1.21]}, "contacts_from_the_film_to_the_electrode": [{"pair": "O–Ti", "per_nm2": 18.1, "shortest_and_mean_A": [2.03, 2.26]}, {"pair": "Sc–Ti", "per_nm2": 18.1, "shortest_and_mean_A": [2.73, 3.42]}, {"pair": "Al–Ti", "per_nm2": 21.7, "shortest_and_mean_A": [2.89, 2.98]}], "Bader_charge_of_the_electrode's_nearer_half_e_per_nm2": 3.69, "outermost_non-metals'_mean_Bader_charges_e": {"O": -1.6}, "search": "PET-MAD relaxed 192 structures, and DFT tried 4. In J/m² over the chosen one they had 0.04, 0.00, 0.15, 0.07 in r²SCAN+rVV10, roughly, and -0.12, 0.00, 0.00, 0.04 on PET-MAD."}}, "r²SCAN+rVV10_structure": {"formula": "Sc8Al16N33O3Ti16", "cell_A": [[5.636, 0.0, 0.0], [-2.818, 4.905, 0.0], [-0.757, -0.182, 30.08]], "atoms_x_y_z_A": "N -1.91 4.89 -6.35; N 2.32 2.44 -6.34; N -0.50 2.44 -6.34; N 0.91 4.89 -6.33; Ti 2.31 0.81 -5.05; Ti 0.91 3.25 -5.05; Ti 5.15 0.80 -5.05; Ti 3.73 3.26 -5.04; N 3.74 1.64 -3.81; N -0.52 4.08 -3.80; N 2.33 4.06 -3.80; N 0.91 1.62 -3.79; Ti 0.90 4.89 -2.75; Ti -0.48 2.46 -2.58; Ti 2.33 2.42 -2.57; Ti -1.95 4.90 -2.52; Al -1.85 3.25 -0.02; Al 0.96 1.65 -0.02; Sc 0.93 4.90 0.03; N -2.60 4.90 0.51; N 2.74 1.81 0.57; N -0.08 3.10 0.58; Al 2.82 1.69 2.46; Al 0.00 3.22 2.46; Sc 0.09 0.00 2.60; N 3.61 0.00 2.88; N -1.77 3.11 3.10; N 1.05 1.80 3.10; Al 3.78 3.22 4.97; Al 0.97 1.69 4.97; Sc 3.69 0.00 5.04; N 0.15 0.00 5.37; N 2.74 1.78 5.59; N -0.08 3.13 5.59; Al 2.82 1.69 7.46; Al 0.00 3.23 7.46; Sc 0.08 0.01 7.52; N 3.63 0.01 7.88; N -1.78 3.13 8.07; N 1.04 1.78 8.07; Al 0.96 1.69 9.94; Al 3.78 3.23 9.95; Sc 3.70 0.01 10.02; N 0.15 0.01 10.38; N 2.74 1.79 10.56; N -0.08 3.13 10.56; Al 0.00 3.24 12.43; Al 2.82 1.68 12.44; Sc 0.07 0.01 12.52; N 3.62 0.00 12.88; N -1.78 3.14 13.03; N 1.04 1.80 13.06; Al 3.77 3.22 14.90; Al 0.97 1.68 14.92; Sc 0.88 4.87 15.05; N -2.64 4.90 15.38; N 2.76 1.80 15.54; N -0.13 3.05 15.57; O 0.77 4.80 17.32; Al 3.01 1.63 17.42; Al -0.05 3.18 17.46; Sc -0.02 0.29 17.51; O 1.29 1.95 17.81; O -1.35 4.28 18.68; Ti -1.28 2.28 19.92; Ti 1.51 2.26 19.92; Ti 0.20 4.69 19.96; Ti -2.66 4.66 20.19; N 1.59 0.64 21.20; N 0.14 3.07 21.21; N 4.38 0.64 21.22; N 2.95 3.03 21.22; Ti 0.15 1.45 22.45; Ti 2.97 1.44 22.45; Ti 1.55 3.89 22.46; Ti -1.25 3.89 22.46"}}, "notes_on_the_results": {"doubts": ["With the film polarised upwards, in r²SCAN+rVV10 a band edge at a face is within 0.3 eV of the Fermi level or past it, so carriers may spill into the film and screen it more than they would with the true gap."]}, "run_times": ["r²SCAN+rVV10 relaxation of the film's bulk crystal in VASP (12 atoms): 1,844 s on 32 vCPUs (AMD EPYC).", "r²SCAN+rVV10, PBEsol, LDA, RPBE, TASK band edges of the film's bulk crystal in VASP (12 atoms): 82 s on 32 vCPUs (Intel Xeon).", "HSE06 band edges of the film's bulk crystal in VASP (12 atoms): 927 s on 32 vCPUs (AMD EPYC).", "r²SCAN+rVV10 Berry phases and PBEsol optical permittivity of the film's bulk crystal in VASP (12 atoms): 672 s on 32 vCPUs (AMD EPYC).", "r²SCAN+rVV10 relaxation of an electrode's bulk crystal in VASP (8 atoms): 752 s on 16 vCPUs (AMD EPYC).", "r²SCAN+rVV10 relaxation and single points of a molecule in VASP, 2 runs (2 atoms): 178 to 313 s each on 16 vCPUs (AMD EPYC).", "search for an interface's structure with the learned potential PET-MAD, 4 runs (52 atoms): 140 to 246 s each on 32 vCPUs (Intel Xeon).", "first relaxation of a capacitor with the learned potential PET-MAD, 11 runs (64 to 76 atoms): 13 to 18 s each on 8 vCPUs (AMD EPYC, Intel Xeon).", "r²SCAN+rVV10 relaxation of a capacitor in VASP, with steps from PET-MAD, 12 runs (64 to 76 atoms): 798 to 3,109 s each on 32 vCPUs (AMD EPYC, Intel Xeon).", "r²SCAN+rVV10 single point of a capacitor in VASP, with Bader charges by critic2, 3 runs (76 atoms): 509 to 565 s each on 32 vCPUs (AMD EPYC).", "PBEsol, LDA, RPBE single points of a capacitor in VASP, 3 runs (76 atoms): 414 to 489 s each on 32 vCPUs (AMD EPYC, Intel Xeon).", "PBEsol single point of a capacitor in VASP, 3 runs (76 atoms): 373 to 475 s each on 32 vCPUs (AMD EPYC, Intel Xeon).", "r²SCAN+rVV10 single point of a capacitor with spin in VASP, 3 runs (76 atoms): 995 to 1,182 s each on 32 vCPUs (AMD EPYC, Intel Xeon).", "TASK single point of a capacitor in VASP, 3 runs (76 atoms): 410 to 680 s each on 32 vCPUs (AMD EPYC, Intel Xeon).", "r²SCAN+rVV10 band edges and Berry phase of a crystal that repeats the film's middle in VASP, 3 runs (12 atoms): 105 to 148 s each on 32 vCPUs (AMD EPYC)."]}